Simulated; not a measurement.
{"series": "Core levels of the products of the adsorption of B2H6 on monoclinic ZrO₂(-111)", "what_changes": "how the surface is ended", "about": "These values are gathered from the members' own records, and the series may have further members that aren't given here. A pair of members is compared in the methods that have both. The methods disagree on it if two put it in opposite orders, each by more than any stated margin, and it's otherwise too close to tell if one is within that margin. Signs are counted likewise. A percentage is null where the mean size is within the margin. Agreement between methods doesn't show that they're right.", "quantities": [{"quantity": "B 1s binding energy from the clean face's vacuum level, in eV", "methods_and_checks": ["Plane-wave PAW DFT in VASP 6.6.1, as the difference of total energies with and without a core hole, corrected on a surface for the hole's periodic images. Each functional takes the same structure, which r²SCAN+rVV10 in our DFT code relaxed, mostly from a learned potential's proposal. Each element's binding energies are tied to one measured line, so the functionals' agreement on their size shows little, and it's their changes between members that test them. The runs have a frozen core, and on our test molecules r²SCAN's 2p shifts of Al, Si, P and S were on average 6 to 7% larger than all-electron PySCF's, by up to 0.6 eV, and some metals' were off by as large a share or more. A small shift whose initial- and final-state parts nearly cancel can be off by a larger one. A member with unlike atoms of an element gives the sort that its note names. Unless the quantity names an element, that atom can be of another element from one member to the next, as the one that binds comes first. Outside metals each face has its own zero, its vacuum level, so a change of binding energy between faces includes that of their potentials, and spectra wouldn't show it as it stands. Members can differ in their site and coverage, and their own records have the known errors."], "members": [{"member": "bare monoclinic ZrO₂(-111)", "note": "1s of B in B2H6, bonded to 3 H, and to O of the surface; its sort is unchecked against measurements", "r²SCAN": 195.44, "HSE06": 195.39, "PBEsol": 195.58}, {"member": "hydroxylated monoclinic ZrO₂(-111), with 4.5 bridging OH per nm²", "note": "1s of B in B2H6, bonded to 3 H, and to O of the surface; its sort is unchecked against measurements", "r²SCAN": 195.17, "HSE06": 195.09, "PBEsol": 195.3}], "agreement": {"margin": 0.1, "all methods": {"on_each_member's_sign": {"agree": 2, "disagree": 0}, "on_each_pair's_order": {"agree": 1, "disagree": 0}}, "HSE06 against r²SCAN": {"on_each_member's_sign": {"agree": 2, "disagree": 0}, "on_each_pair's_order": {"agree": 1, "disagree": 0}, "mean_difference": -0.065, "mean_absolute_difference_as_percent_of_the_mean_size": 0.0, "mean_absolute_difference_in_changes_between_members_as_percent_of_their_mean_size": 11.1}, "PBEsol against r²SCAN": {"on_each_member's_sign": {"agree": 2, "disagree": 0}, "on_each_pair's_order": {"agree": 1, "disagree": 0}, "mean_difference": 0.135, "mean_absolute_difference_as_percent_of_the_mean_size": 0.1, "mean_absolute_difference_in_changes_between_members_as_percent_of_their_mean_size": 3.7}}}, {"quantity": "shift from free B2H6's B bonded to 4 H and B, in eV", "methods_and_checks": ["Plane-wave PAW DFT in VASP 6.6.1, as the difference of total energies with and without a core hole, corrected on a surface for the hole's periodic images. Each functional takes the same structure, which r²SCAN+rVV10 in our DFT code relaxed, mostly from a learned potential's proposal. Each element's binding energies are tied to one measured line, so the functionals' agreement on their size shows little, and it's their changes between members that test them. The runs have a frozen core, and on our test molecules r²SCAN's 2p shifts of Al, Si, P and S were on average 6 to 7% larger than all-electron PySCF's, by up to 0.6 eV, and some metals' were off by as large a share or more. A small shift whose initial- and final-state parts nearly cancel can be off by a larger one. A member with unlike atoms of an element gives the sort that its note names. Unless the quantity names an element, that atom can be of another element from one member to the next, as the one that binds comes first. Outside metals each face has its own zero, its vacuum level, so a change of binding energy between faces includes that of their potentials, and spectra wouldn't show it as it stands. Members can differ in their site and coverage, and their own records have the known errors."], "members": [{"member": "bare monoclinic ZrO₂(-111)", "note": "1s of B in B2H6, bonded to 3 H, and to O of the surface; counted from free B2H6's B bonded to 4 H and B; its sort is unchecked against measurements", "r²SCAN": -1.36, "HSE06": -1.25, "PBEsol": -1.43}, {"member": "hydroxylated monoclinic ZrO₂(-111), with 4.5 bridging OH per nm²", "note": "1s of B in B2H6, bonded to 3 H, and to O of the surface; counted from free B2H6's B bonded to 4 H and B; its sort is unchecked against measurements", "r²SCAN": -1.63, "HSE06": -1.55, "PBEsol": -1.7}], "agreement": {"margin": 0.1, "all methods": {"on_each_member's_sign": {"agree": 2, "disagree": 0}, "on_each_pair's_order": {"agree": 1, "disagree": 0}}, "HSE06 against r²SCAN": {"on_each_member's_sign": {"agree": 2, "disagree": 0}, "on_each_pair's_order": {"agree": 1, "disagree": 0}, "mean_difference": 0.095, "mean_absolute_difference_as_percent_of_the_mean_size": 6.4, "mean_absolute_difference_in_changes_between_members_as_percent_of_their_mean_size": 11.1}, "PBEsol against r²SCAN": {"on_each_member's_sign": {"agree": 2, "disagree": 0}, "on_each_pair's_order": {"agree": 1, "disagree": 0}, "mean_difference": -0.07, "mean_absolute_difference_as_percent_of_the_mean_size": 4.7, "mean_absolute_difference_in_changes_between_members_as_percent_of_their_mean_size": 0.0}}}, {"quantity": "shift from the substrate's own line, of a surface atom that the species has changed, in eV", "methods_and_checks": ["Plane-wave PAW DFT in VASP 6.6.1, as the difference of total energies with and without a core hole, corrected on a surface for the hole's periodic images. Each functional takes the same structure, which r²SCAN+rVV10 in our DFT code relaxed, mostly from a learned potential's proposal. Each element's binding energies are tied to one measured line, so the functionals' agreement on their size shows little, and it's their changes between members that test them. The runs have a frozen core, and on our test molecules r²SCAN's 2p shifts of Al, Si, P and S were on average 6 to 7% larger than all-electron PySCF's, by up to 0.6 eV, and some metals' were off by as large a share or more. A small shift whose initial- and final-state parts nearly cancel can be off by a larger one. A member with unlike atoms of an element gives the sort that its note names. Unless the quantity names an element, that atom can be of another element from one member to the next, as the one that binds comes first. Outside metals each face has its own zero, its vacuum level, so a change of binding energy between faces includes that of their potentials, and spectra wouldn't show it as it stands. Members can differ in their site and coverage, and their own records have the known errors."], "members": [{"member": "bare monoclinic ZrO₂(-111)", "note": "3d5/2 of surface Zr bonded to 6 O and 2 H, and to B of the species; its sort is unchecked against measurements", "r²SCAN": 0.07, "HSE06": 0.07, "PBEsol": 0.04}, {"member": "hydroxylated monoclinic ZrO₂(-111), with 4.5 bridging OH per nm²", "note": "3d5/2 of surface Zr bonded to 6 O, and to B of the species; its sort is unchecked against measurements", "r²SCAN": 0.29, "HSE06": 0.3, "PBEsol": 0.27}], "agreement": {"margin": 0.1, "all methods": {"on_each_member's_sign": {"agree": 1, "disagree": 0, "too_close_to_tell": 1}, "on_each_pair's_order": {"agree": 1, "disagree": 0}}, "HSE06 against r²SCAN": {"on_each_member's_sign": {"agree": 1, "disagree": 0, "too_close_to_tell": 1}, "on_each_pair's_order": {"agree": 1, "disagree": 0}, "mean_difference": 0.005, "mean_absolute_difference_as_percent_of_the_mean_size": 2.8, "mean_absolute_difference_in_changes_between_members_as_percent_of_their_mean_size": 4.5}, "PBEsol against r²SCAN": {"on_each_member's_sign": {"agree": 1, "disagree": 0, "too_close_to_tell": 1}, "on_each_pair's_order": {"agree": 1, "disagree": 0}, "mean_difference": -0.025, "mean_absolute_difference_as_percent_of_the_mean_size": 13.9, "mean_absolute_difference_in_changes_between_members_as_percent_of_their_mean_size": 4.5}}}]}